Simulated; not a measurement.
{"formula": "Li3Ca2NpS6", "space_group": "C2/m", "property": "band gap", "method": {"name": "HSE06, without phonons or spin–orbit coupling", "program": "dft", "known_error": "We have no test on such magnets, and in our tests on four magnetic dioxides of actinides HSE06 missed the measured gap by 0.3 eV on average."}, "notes": ["Whether the gap is direct is judged in the zone of the magnetic cell, which is twice as large as the crystal's primitive cell and folds its bands.", "Spin–orbit coupling, which is left out, splits a partly filled f shell, and may change this gap markedly.", "The remaining notes are on the crystal's structure and ground state.", "A partly filled 5f shell has several states in r²SCAN, and a calculation can end in one that is up to 0.1 eV per atom above the lowest, with another gap and another ranking of the magnetic orders.", "The ground state's moments on neptunium are the spins alone, without the orbital moments that spin–orbit coupling brings. The real moments on neptunium, and their order, may be quite different, or they may vanish.", "r²SCAN puts the filled 5f levels of neptunium too high and the empty ones too low, so the real gap may be much wider than r²SCAN's.", "r²SCAN can choose the wrong magnetic order, or give one to a crystal that really has none."], "caution": "The crystal's structure or ground state is in some doubt; see the notes after the results.", "structure": {"cell": {"a": 6.831, "b": 11.88, "c": 6.511, "beta": 109.63}, "sites": [["Li", "2a", 0, 0, 0], ["Li", "4g", 0, 0.354, 0], ["Ca", "4h", 0, 0.1687, 0.5], ["Np", "2d", 0, 0.5, 0.5], ["S", "4i", 0.262, 0, 0.7436], ["S", "8j", 0.2368, 0.3453, 0.7516]], "relaxed_in": "r²SCAN", "starting_structure": "a calculated one from the Alexandria database"}, "values": {"band_gap_eV": 2.06, "gap_type": "indirect", "least_direct_gap_eV": 2.12, "band_gap_with_spin_orbit_eV": null}, "ground_state": {"method": "r²SCAN", "program": "dft", "energy_above_hull_meV_per_atom": 40, "band_gap_eV": 0.87, "band_gap_with_spin_orbit_eV": 0.85, "magnetic_order": "antiferromagnetic", "kind_of_order_is_decided_in_this_method": false}, "notes_on_the_results": {"notes": ["HSE06 with spin–orbit coupling isn't set up here for magnets. The change that the coupling makes in r²SCAN would leave a gap of 2.04 eV, but what it does to this partly filled shell there needn't hold in HSE06.", "The remaining notes are on the crystal's structure and ground state.", "The magnetic order is undecided, since the lowest states are too close to rank with confidence.", "The gap depends on the order: in r²SCAN and on the same k-points, another state, with a net moment of 2.0 μB per formula unit, has a gap that is 0.09 eV narrower."]}, "run_times": {"this_property": ["HSE06 single point with band energies, 2 runs (24 atoms, 18 k-points, bands at 7 k-points, spin-polarised): 27 min each on 16 vCPUs (Intel Xeon).", "PBEsol+U single point, 2 runs (24 atoms, 9 k-points, spin-polarised): 33 s to 8.8 min each on 4 vCPUs (Intel Xeon).", "PBEsol+U search for the lowest filling of the orbitals (24 atoms, 9 k-points, spin-polarised, light settings): 7.1 min on 4 vCPUs (Intel Xeon).", "Together these used 16 vCPU-hours."]}}